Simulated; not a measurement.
{"formula": "KCaF3", "space_group": "Pnma", "property": "point defect", "of": {"defect": "La on Ca's site"}, "method": {"name": "HSE06 supercell at one k-point, with the atoms held where r²SCAN left them after a search in PBEsol, and corrected for its size", "program": "VASP 6.6.1, with our DFT code for the band gap and the permittivities, and pydefect 0.10.1 for the correction"}, "notes": ["Charges from +1 to −1 were calculated, in a supercell of 80 atoms whose images lie 12.2 Å apart. There, at one mean-value k-point, away from Γ, VASP relaxed eleven defect structures with PBEsol, and then, with r²SCAN, the best at each charge that the defect held. A relaxation stops, often at its first step in the second functional, once it is predicted to gain under 4 meV more in the first or 8 meV in the second, and that gain is counted. One that runs out of steps may have up to 50 meV left. The size correction (after Kumagai and Oba) uses a static permittivity of 7.2 to 10.0 by axis.", "Where La has a partly filled d or f shell, its levels are less sure, since its structures and spins come from semilocal functionals, and a hybrid too can misplace such a shell.", "Only the nearest neighbours are listed, so longer bonds may be left out.", "The remaining notes are on the crystal's structure and ground state.", "The gap of a halide in r²SCAN is typically 25 to 35% too narrow, by our tests."], "caution": "Some of these results are doubtful; see the notes after them.", "structure": {"cell": {"a": 6.227, "b": 8.697, "c": 6.113}, "sites": [["K", "4c", 0.0422, 0.25, 0.4891], ["Ca", "4a", 0, 0, 0], ["F", "4c", 0.4719, 0.25, 0.5831], ["F", "8d", 0.2096, 0.5443, 0.708]], "relaxed_in": "r²SCAN", "starting_structure": "a calculated one from the Materials Project"}, "values": {"host_band_gap_eV": 8.96, "stable_charges": [1, 0, -1], "transition_levels": [{"charges": "+1/0", "above_valence_band_eV": 8.27, "below_conduction_band_eV": 0.69}, {"charges": "0/-1", "above_valence_band_eV": 8.86, "below_conduction_band_eV": 0.11}]}, "ground_state": {"method": "r²SCAN", "program": "our DFT code", "energy_above_hull_meV_per_atom": 1, "magnetic_order": "none"}, "notes_on_the_results": {"notes": ["VASP then ran HSE06 on three of the defect's structures and on the perfect cell, with the atoms held. Those are the states that were stable in r²SCAN or might become so, with any other spin that lay lowest in PBEsol but that neither of the two could hold, and the hybrid hasn't tested any other charge. The valence-band top is the perfect cell's highest level, moved by r²SCAN's step from its k-point to the true top, and the gap of 9.0 eV is HSE06's by our DFT code.", "As the Fermi level rises through the gap, the defect's charge goes from +1 to 0, then −1. (+1/0) lies 8.27 eV above the valence-band top and 0.69 eV below the conduction-band bottom. (0/−1) lies 8.86 eV above the valence-band top and 0.11 eV below the conduction-band bottom.", "Counting from the valence-band top, the study from r²SCAN's energies, in the same gap, has (+1/0) at 8.10 eV; (0/−1) at 8.80 eV.", "At a charge of +1, it has 6 F at 2.31 Å, where Ca had 6 F at 2.24 Å. At a charge of 0, with one unpaired electron and 75% of the atoms' spin on one La and two K, it has 6 F at 2.34 to 2.41 Å, where Ca had 6 F at 2.24 Å, and 2 F atoms have moved 0.6 to 0.8 Å off their sites. At a charge of −1, it has 6 F at 2.34 to 2.45 Å, where Ca had 6 F at 2.24 Å, and lies 0.3 Å off the site, and 3 F atoms have moved 0.7 to 1.0 Å off their sites.", "The level (0/−1) lies so near the conduction-band bottom that the charge −1 may not be stable. In the study in r²SCAN, the last electron at a charge of −1 is bound hardly more deeply, if at all, than one that traps itself in the perfect crystal, which gains 0.39 eV with its self-interaction avoided. So it may belong or pass to the host, and that charge may not be stable. HSE06 often makes so wide a gap too narrow, by a few tenths of an eV or, in the widest, by over 2 eV, so levels may lie further from one edge or both than is given, and one just inside the true gap may be missed.", "The remaining notes are on the crystal's structure and ground state.", "Learned potentials relaxed some other structures of this formula and put them higher, and DFT didn't calculate them, so one may still be lower."], "on_the_method": {"known_error": "Twenty donors' levels were 0.13 eV from measured ones on average, but the eight deeper than 0.1 eV were 0.3 off and the worst 1.2."}}, "run_times": {"this_property": ["Our DFT code, r²SCAN single point (20 atoms, 36 k-points): 8 s on 4 vCPUs (AMD EPYC).", "Our DFT code, HSE06 single point with band energies (20 atoms, 3×3×3 k-mesh, bands at 2 k-points): 80 s on 16 vCPUs (AMD EPYC).", "Our DFT code, r²SCAN single point with band energies (20 atoms, 64 k-points, bands at 4 k-points): 18 s on 4 vCPUs (AMD EPYC).", "Our DFT code, r²SCAN DFPT Γ-point phonons, permittivity and Born charges with their ground state (20 atoms, 36 k-points, further k-points of its own for the field's response): 34 s on 16 vCPUs (AMD EPYC).", "pydefect, finite-size charge corrections, 12 runs: 2 to 3 s each on 4 vCPUs, summing to 27 s.", "Its runs, timed or not, include those on the perfect crystal, and the semilocal search for the defect's structures."]}}